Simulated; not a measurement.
{"formula": "SrTeS3", "space_group": "Pna2_1", "property": "dielectric response", "method": {"name": "r²SCAN perturbation theory for the field, and r²SCAN+rVV10 finite displacements for the vibrations, at 0 K", "program": "dft", "known_error": "In our tests against measurements, in r²SCAN, electronic permittivities of main-group and closed-shell compounds were typically 4% too high (65 crystals), and static ones under 20 were 4% off (85, mostly measured at room temperature)."}, "notes": ["The indices and the reflectance, at normal incidence, hold well below the gap and above the vibrations, and the polarisability is by Clausius and Mossotti's relation. A single permittivity is a mean over directions, and the single index and the reflectance follow from the mean electronic permittivity. The principal indices are listed lowest first, and the birefringence is their spread.", "Tensors have x along a and y in the plane of a and b, and a Born tensor is that of the atom at its site's listed position, with a row for each direction of the field. An element's sites are numbered in the structure's order.", "The listed frequencies are harmonic, at Γ and transverse, with each degenerate set given once. Stability away from Γ wasn't calculated.", "The static permittivity is for a cell that keeps its shape, so it leaves out any part from a piezoelectric strain.", "The values leave out spin–orbit coupling.", "The remaining notes are on the crystal's structure and ground state.", "The gap in r²SCAN+rVV10 is typically 20 to 30% too narrow, by our tests."], "caution": "The crystal's structure or ground state is in some doubt; see the notes after the results.", "structure": {"cell": {"a": 7.684, "b": 6.912, "c": 10.045}, "sites": [["Sr", "4a", 0.1056, 0.0414, 0], ["Te", "4a", 0.04, 0.5381, 0.214], ["S", "4a", 0.0368, 0.3576, 0.4965], ["S", "4a", 0.1714, 0.8205, 0.3036], ["S", "4a", 0.2058, 0.8431, 0.6833]], "relaxed_in": "r²SCAN+rVV10", "starting_structure": "a calculated one from the Alexandria database"}, "values": {"static_permittivity": 13.7, "electronic_permittivity": 6.61, "ionic_permittivity": 7.06, "refractive_index": 2.57, "principal_refractive_indices": [2.545, 2.581, 2.585], "birefringence": 0.04, "reflectance_below_the_gap": 0.193, "electronic_polarisability_Å3_per_formula_unit": 20.7, "static_permittivity_tensor": [[12.9, 0, 0], [0, 12.3, 0], [0, 0, 15.7]], "electronic_permittivity_tensor": [[6.68, 0, 0], [0, 6.48, 0], [0, 0, 6.66]], "born_charges_e": [{"site": "Sr", "mean": 2.54, "tensor": [[2.65, -0.44, -0.52], [0.1, 2.5, -0.35], [0.09, -0.43, 2.47]]}, {"site": "Te", "mean": 3.72, "tensor": [[3.88, -0.15, 0.14], [-1.24, 3.32, 0.48], [0.69, -0.81, 3.97]]}, {"site": "S1", "mean": -2.07, "tensor": [[-1.38, -0.13, 0.56], [-0.05, -1.45, -0.27], [0.66, -0.67, -3.39]]}, {"site": "S2", "mean": -2.07, "tensor": [[-2.16, -0.69, -0.17], [-0.74, -2.34, -0.5], [-0.19, -0.38, -1.7]]}, {"site": "S3", "mean": -2.12, "tensor": [[-2.98, -0.78, -0.69], [-1.46, -2.03, -0.78], [-0.07, -0.22, -1.36]]}], "infrared_active_frequencies_cm-1": [51, 59, 65, 67, 69, 72, 85, 90, 93, 96, 99, 101, 107, 115, 116, 120, 123, 130, 134, 141, 149, 155, 157, 158, 159, 166, 170, 192, 196, 217, 225, 227, 231, 301, 306, 314, 324, 338, 344, 346, 367, 369], "permittivity_that_each_adds": [0.36, 0.04, 0.01, 0.21, 0.0, 0.18, 0.75, 0.34, 0.24, 0.08, 0.21, 0.05, 0.0, 0.22, 0.03, 0.13, 0.0, 0.07, 0.58, 0.12, 0.01, 0.23, 0.07, 0.49, 0.01, 0.09, 0.05, 0.07, 0.12, 0.01, 0.41, 0.0, 0.13, 0.61, 0.38, 0.47, 0.26, 0.0, 0.0, 0.0, 0.02, 0.0], "other_optical_frequencies_cm-1": [31, 61, 66, 75, 89, 113, 119, 128, 157, 168, 217, 235, 306, 311, 361], "highest_polar_longitudinal_frequency_cm-1": 372}, "ground_state": {"method": "r²SCAN+rVV10", "program": "dft", "energy_above_hull_meV_per_atom": 25, "magnetic_order": "none"}, "notes_on_the_results": {"notes": ["Of the 7.06 that the ions add to the mean permittivity, 0.75 comes from the vibration at 85 cm⁻¹ (kinetic energy 64% Sr, 23% Te and 13% S), 0.61 from that at 301 cm⁻¹ (80% S and 20% Te) and 0.58 from that at 134 cm⁻¹ (71% S and 21% Te). The lowest vibration that adds 0.1 or more is at 51 cm⁻¹ (48% Te, 32% S and 20% Sr), and adds 0.36. The polar vibrations' mean frequency, weighted by what each adds and taken over inverse squares, is 110 cm⁻¹.", "The lowest optical vibration's kinetic energy is 44% Sr, 31% S and 25% Te, and the highest one's 85% S and 15% Te.", "The remaining notes are on the crystal's structure and ground state.", "The crystal lies 25 meV per atom above another structure of this formula, one built by analogy with a form of SrSnS₃, in space group P2_12_12_1."]}, "run_times": {"this_property": ["r²SCAN+rVV10 finite-difference Γ-point phonons with their ground state (20 atoms, 36 k-points): 2.1 min on 16 vCPUs (AMD EPYC).", "r²SCAN DFPT permittivity and Born charges with their ground state (20 atoms, 36 k-points, 100-point k-mesh for the density and further k-points of its own for the field's response): 2.1 min on 16 vCPUs (AMD EPYC).", "Together these used 68 vCPU-minutes."]}}